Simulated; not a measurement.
{"formula": "MnAs2", "space_group": "C2/m", "property": "electric field gradients and quadrupole couplings", "method": {"name": "r²SCAN", "program": "dft", "known_error": "In our tests on 74 crystals, none a known magnet or with a U, 83 quadrupole couplings lay typically 10% from the measured ones, but small ones can be far off, and in four salts with nearly degenerate d orbitals Fe's Mössbauer splittings were mostly 1.6 to 3 times too large."}, "notes": ["The gradients are for atoms at rest. Vzz is the tensor's principal value of largest size. A coupling is the size of eQVzz/h, for the isotope's tabulated quadrupole moment Q (Stone, IAEA, INDC(NDS)-0833, 2021). A site's number counts its element's sites in the structure's order.", "The gradients are those of the magnetic state, whose order, uneven filling of the orbitals or slight distortion can give a site a gradient or an asymmetry that the structure's symmetry forbids. Where it makes a site's atoms differ, the largest is given. An NQR line leaves out the hyperfine field of that order, which would split it.", "The remaining notes are on the crystal's structure and ground state.", "r²SCAN can give a metal moments that are too large, or that the real one lacks, and can choose the wrong order.", "r²SCAN's large moments on Mn made several metals' volumes over 5% too large in our tests."], "caution": "Some of these results are doubtful; see the notes after them.", "structure": {"cell": {"a": 9.337, "b": 3.409, "c": 7.453, "beta": 120.87}, "sites": [["Mn", "4i", 0.1568, 0, 0.1947], ["As", "4i", 0.1508, 0, 0.5356], ["As", "4i", 0.4055, 0, 0.0987]], "relaxed_in": "r²SCAN", "starting_structure": "a calculated one from the Alexandria database"}, "values": {"sites": {"Mn": {"Vzz_1e21_V_per_m2": -2.46, "asymmetry": 0.29, "isotope": "55Mn", "quadrupole_coupling_size_MHz": 19.7, "highest_NQR_line_MHz": 5.81}, "As1": {"Vzz_1e21_V_per_m2": 12.0, "asymmetry": 0.86, "Vzz_axis": "along a (towards a neighbouring As)", "isotope": "75As", "quadrupole_coupling_size_MHz": 90.4, "highest_NQR_line_MHz": 50.5}, "As2": {"Vzz_1e21_V_per_m2": 8.04, "asymmetry": 0.18, "Vzz_axis": "at 82° to its shortest bond (to Mn)", "isotope": "75As", "quadrupole_coupling_size_MHz": 60.4, "highest_NQR_line_MHz": 30.4}}}, "ground_state": {"method": "r²SCAN", "program": "dft", "energy_above_hull_meV_per_atom": 209, "magnetic_order": "antiferromagnetic", "kind_of_order_is_decided_in_this_method": false}, "notes_on_the_results": {"notes": ["By Löwdin's projections, As1's p orbital along the axis of Vzz holds 0.99 electrons, and the two across it 1.21 each on average; As2's p orbital along the axis of Vzz holds 1.12 electrons, and the two across it 1.22 each on average. These counts move charge from anions to cations, so they compare only between sites with like neighbours, and to about 0.03 electron. In our tests such counts followed large changes of a gradient, but not always those of about 10%.", "At Mn, a coarser mesh of k-points may change the gradient by up to a quarter, or by 0.04 × 10²¹ V/m² where it is small.", "Where the asymmetry is near 1, Vzz's sign and axis say little.", "The remaining notes are on the crystal's structure and ground state.", "Another structure of this formula, one built by analogy with a form of FeAs₂, in space group Pnnm, lies 188 meV per atom below the crystal.", "The magnetic order is undecided, since the lowest states are too close to rank with confidence.", "Against the structure on which the magnetic orders were first compared, the lowest one's relaxation strains the crystal by up to 1.7% and shifts atoms by up to 0.05 Å."]}, "run_times": {"this_property": ["r²SCAN single point with electric field gradients, 2 runs (12 atoms, spin-polarised): 54 s (480 k-points) and 2.0 min (960 k-points) on 16 vCPUs (Intel Xeon).", "r²SCAN single point (12 atoms, 576 k-points, spin-polarised): 2.0 min on 16 vCPUs (Intel Xeon).", "Together these used 79 vCPU-minutes."]}}